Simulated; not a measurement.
{"formula": "TiMn4Al3", "space_group": "P4/mmm", "property": "orbital make-up of the electronic states", "method": {"name": "r²SCAN, with Löwdin's projections of the states", "program": "our DFT code", "known_error": "In our tests on 61 crystals, our DFT code and VASP agreed within 0.05 eV on a centre and 1 point on a share nine times in ten, but another choice of orbitals often changes a share by 10 to 60% of itself, and typically moves a centre by 0.1 eV, or by 0.3 for an early metal's d and 0.7 for a metal's p."}, "notes": ["Our DFT code projects the states on free atoms' orbitals, made orthogonal by Löwdin's method, and our own script averages over energy, so counts and shares are approximate.", "A shell's centre is the mean energy of the middle 80% of its filled states, over all its element's atoms, and its marks are the means around their 10% and 90% points. Its count includes its share of the bonds, so a formally empty shell has one too.", "Energies are from the Fermi level, and states are counted down to −12 eV, or −17 for Ti 3d and Al 3p. A shell may have gaps between its marks, so its centre is a mean and needn't be a level. Weight in a distant band can pull a mark far out, and the centre too.", "Densities of states are of both spins, and are converged to about 5%, except beside narrow peaks and in dips. Those at the Fermi level are averaged over about 0.1 eV, so beside a steep edge they take in its tail.", "The rest of the states lies in shells that aren't named, such as most elements' outer s, or in no orbital, as between the atoms. Most metals' empty p shells aren't projected on, so their neighbours' counts and shares take in part of that weight.", "The remaining notes are on the crystal's structure and ground state.", "r²SCAN can give a metal moments that are too large, or that the real one lacks, and can choose the wrong order.", "r²SCAN's large moments on Mn made several metals' volumes over 5% too large in our tests."], "values": {"filled_shells": {"Ti 3d": {"electrons_per_atom": 3.0, "centre_eV": -1.66, "lower_mark_eV": -3.6, "upper_mark_eV": -0.3}, "Mn 3d": {"electrons_per_atom": 5.8, "centre_eV": -2.65, "lower_mark_eV": -4.3, "upper_mark_eV": -0.8}, "Al 3p": {"electrons_per_atom": 2.5, "centre_eV": -3.77, "lower_mark_eV": -7.3, "upper_mark_eV": -1.0}}, "states_at_the_fermi_level_per_eV_per_atom": 0.52, "mean_states_per_eV_per_atom_in_ranges_from_the_fermi_level": {"−1.5 to 0 eV": 0.65, "−0.3 to 0 eV": 0.56, "0 to 0.3 eV": 0.55, "0 to 1.5 eV": 0.77}, "shares_at_the_fermi_level_percent": {"Mn 3d": 53, "Ti 3d": 16, "Al 3p": 14, "the rest": 17}, "states_at_the_fermi_level_per_eV_per_atom_of_its_element": {"Ti 3d": 0.64, "Mn 3d": 0.55, "Al 3p": 0.2}}, "structure": {"cell": {"a": 3.095, "c": 11.857}, "sites": [["Ti", "1a", 0, 0, 0], ["Mn", "2h", 0.5, 0.5, 0.1257], ["Mn", "2h", 0.5, 0.5, 0.3765], ["Al", "1b", 0, 0, 0.5], ["Al", "2g", 0, 0, 0.249]], "relaxed_in": "r²SCAN", "starting_structure": "a calculated one from the Alexandria database"}, "ground_state": {"method": "r²SCAN", "program": "our DFT code", "energy_above_hull_meV_per_atom": 52, "magnetic_order": "ferrimagnetic"}, "notes_on_the_results": {"notes": ["Within 1.5 eV of the Fermi level the density of states, per eV and atom and averaged over about 0.1 eV, is highest (1.20) at +1.20 eV. Within 1.5 eV of the Fermi level it is lowest (0.52) at the Fermi level."]}, "run_times": {"this_property": ["Our DFT code, r²SCAN single point with density of states (8 atoms, 363 k-points, 2,646-point k-mesh for the density of states, spin-polarised): 23 s on 16 vCPUs (AMD EPYC)."]}}